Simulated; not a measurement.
{"material": "amorphous Al₀.₆Zr₀.₄O₁.₇ on Ge", "family": "amorphous insulators on silicon, germanium and other cubic channels", "design": {"channel": "Ge", "host": "Al", "guest": "Zr", "share": 0.4, "nitrogen": 0}, "what": "one periodic stack of amorphous Al₀.₆Zr₀.₄O₁.₇ and Ge(001), with two interfaces", "formula": "Al30Zr20Ge88O101", "method": "A stack is periodic, with two abrupt interfaces on Ge(001), and has no native oxide, interlayer, hydrogen or fixed charge. The insulator has just enough extra anions to take the electrons of the faces' cut bonds. The insulator was melted and quenched between the faces by the learned potential PET-MAD, with every mass set to 25 u, under restraints that keep the channel whole, its back bonds free of anions, the anions apart and the film unpolarised. Then r²SCAN relaxed it for up to about eight steps at one k-point, with the channel's inner planes held, and lined up the two sides by the potentials at their atoms. The insulator's edges are medians over 6 cells of the glass alone, which PET-MAD quenched and r²SCAN relaxed. They are from PBE0 with 1/ε∞ of exact exchange, in one snapshot of PET-MAD's zero-point and 300 K vibrations. The channel's edges are HSE06's at r²SCAN's lattice, with the valence edge raised as spin–orbit coupling raises r²SCAN's. The code is our DFT code, but for the channel's lattice and spin–orbit shift and the glass's ε∞, which are VASP's.", "check_against_measurements": {"summary": "This method failed its check, against internal photoemission from one group on 12 channels and photoemission from seven groups on silicon. Between channels, a change in the insulator's conduction edge over the channel's valence edge was 0.68 eV off (root mean square), where 0.5 was allowed and predicting no change gives 0.70. A change of insulator was 0.69 eV off for electrons, against 0.64, and 0.87 for holes, against 0.92. Without silica, both were about twice as far off as predicting no change. Against internal photoemission, the conduction edges of insulators other than silica lay 0.5 eV too low on silicon, on average, and 0.5 eV too high on germanium. Barriers for holes were 0.7 eV too high on average, and Al₂O₃'s and HfO₂'s on silicon 0.9 to 2.3 eV too high. Nine of the alloy channels weren't compared, SiGe among them. The channel's gap, which the barrier for electrons subtracts, is unchecked, as are the density, the permittivity and the bonds.", "properties": {}}, "caveats": ["The potential feels no long-range field, and it sets where the ions near the interface end up, and so the interface's dipole. Melting eight pairs again in r²SCAN moved their mean barriers by up to 0.7 eV, and the standard errors leave that out.", "A stack has a gap if r²SCAN gives it over 0.3 eV at its one k-point. The others are averaged in, and the mean is unsound if they are the majority.", "By our own rule, a cell is partly crystallised if its cations' strongest Bragg peak is over half a perfect crystal's. Glassy ones have 0.15 to 0.4 of it, and some lie between.", "The hybrid's gaps of these glasses can miss those of real films by about 2 eV either way. Silica's is 9.9 eV against a measured 8.9 (Afanas'ev and Stesmans, 2000)."], "against_photoemission": "This very pair wasn't compared. In the check's Al₂O₃ on Ge, the insulator's conduction edge over the channel's valence edge is 0.58 eV above one group's measured value, and the barrier for holes is 0.48 eV above what follows from that group's gap of the insulator. This design may miss by another amount.", "this_stack": {"electron_barrier_ev": 2.83, "hole_barrier_ev": 3.189, "r2scan_gap_at_one_k_point_ev": 0.113}, "mean_of_all_stacks": {"electron_barrier_ev": 2.967, "hole_barrier_ev": 3.052, "percent_with_a_gap": 90.0}, "partly_crystallised": false, "strongest_bragg_peak_of_the_cations": 0.181, "mean_atom_of_the_channel_faces": {"bonds_to_insulator_anions": 1.938, "bonds_to_insulator_cations": 0.0, "bonds_along_the_face": 0.0, "share_with_under_four_bonds": 0.062}, "largest_force_left_ev_angstrom": 0.198, "quench_ps": 14.1, "structure_from_learned_potential": {"lattice_angstrom": [[11.361, 0.0, 0.0], [0.0, 11.361, 0.0], [0.0, 0.0, 32.033]], "sites_fractional": [["Ge", 0.9955, 0.9613, 0.4485], ["Ge", 0.254, 0.2855, 0.4456], ["Ge", 0.9533, 0.4842, 0.4499], ["Ge", 0.2867, 0.7578, 0.4389], ["Ge", 0.4545, 0.9988, 0.4468], ["Ge", 0.7571, 0.2627, 0.4447], ["Ge", 0.4959, 0.4676, 0.4459], ["Ge", 0.7562, 0.785, 0.4522], ["Ge", 0.11, 0.392, 0.403], ["Ge", 0.3536, 0.1317, 0.399], ["Ge", 0.1251, 0.858, 0.3993], ["Ge", 0.3974, 0.6185, 0.3985], ["Ge", 0.6262, 0.3666, 0.3964], ["Ge", 0.8829, 0.1186, 0.4062], ["Ge", 0.6204, 0.8937, 0.4052], ["Ge", 0.855, 0.6312, 0.4044], ["Ge", 0.0002, 0.2493, 0.3584], ["Ge", 0.2408, 0.9951, 0.3552], ["Ge", 0.9928, 0.7405, 0.3565], ["Ge", 0.2515, 0.503, 0.357], ["Ge", 0.4942, 0.2448, 0.355], ["Ge", 0.7525, 0.0052, 0.358], ["Ge", 0.5106, 0.7567, 0.3564], ["Ge", 0.7464, 0.5013, 0.3555], ["Ge", 0.125, 0.125, 0.3103], ["Ge", 0.375, 0.375, 0.3103], ["Ge", 0.125, 0.625, 0.3103], ["Ge", 0.375, 0.875, 0.3103], ["Ge", 0.625, 0.125, 0.3103], ["Ge", 0.875, 0.375, 0.3103], ["Ge", 0.625, 0.625, 0.3103], ["Ge", 0.875, 0.875, 0.3103], ["Ge", 0.0, 0.0, 0.266], ["Ge", 0.25, 0.25, 0.266], ["Ge", 0.0, 0.5, 0.266], ["Ge", 0.25, 0.75, 0.266], ["Ge", 0.5, 0.0, 0.266], ["Ge", 0.75, 0.25, 0.266], ["Ge", 0.5, 0.5, 0.266], ["Ge", 0.75, 0.75, 0.266], ["Ge", 0.125, 0.375, 0.2217], ["Ge", 0.375, 0.125, 0.2217], ["Ge", 0.125, 0.875, 0.2217], ["Ge", 0.375, 0.625, 0.2217], ["Ge", 0.625, 0.375, 0.2217], ["Ge", 0.875, 0.125, 0.2217], ["Ge", 0.625, 0.875, 0.2217], ["Ge", 0.875, 0.625, 0.2217], ["Ge", 0.0, 0.25, 0.1773], ["Ge", 0.25, 0.0, 0.1773], ["Ge", 0.0, 0.75, 0.1773], ["Ge", 0.25, 0.5, 0.1773], ["Ge", 0.5, 0.25, 0.1773], ["Ge", 0.75, 0.0, 0.1773], ["Ge", 0.5, 0.75, 0.1773], ["Ge", 0.75, 0.5, 0.1773], ["Ge", 0.125, 0.125, 0.133], ["Ge", 0.375, 0.375, 0.133], ["Ge", 0.125, 0.625, 0.133], ["Ge", 0.375, 0.875, 0.133], ["Ge", 0.625, 0.125, 0.133], ["Ge", 0.875, 0.375, 0.133], ["Ge", 0.625, 0.625, 0.133], ["Ge", 0.875, 0.875, 0.133], ["Ge", 0.0068, 0.9997, 0.0874], ["Ge", 0.2513, 0.246, 0.0883], ["Ge", 0.0069, 0.4952, 0.0892], ["Ge", 0.255, 0.7483, 0.0845], ["Ge", 0.5069, 0.9965, 0.0899], ["Ge", 0.754, 0.2456, 0.0879], ["Ge", 0.4979, 0.5044, 0.0889], ["Ge", 0.755, 0.7443, 0.0902], ["Ge", 0.1185, 0.3615, 0.0436], ["Ge", 0.388, 0.1254, 0.0469], ["Ge", 0.141, 0.8883, 0.0404], ["Ge", 0.384, 0.6209, 0.038], ["Ge", 0.6319, 0.385, 0.0494], ["Ge", 0.8948, 0.1349, 0.0428], ["Ge", 0.6403, 0.8758, 0.0477], ["Ge", 0.8849, 0.6238, 0.0477], ["Ge", 0.9814, 0.2715, 0.9863], ["Ge", 0.3044, 0.9905, 0.9952], ["Ge", 0.9998, 0.7601, 0.0049], ["Ge", 0.271, 0.4593, 0.0004], ["Ge", 0.4983, 0.2721, 0.007], ["Ge", 0.794, 0.9751, 0.0054], ["Ge", 0.5107, 0.7705, 0.9997], ["Ge", 0.7676, 0.4912, 0.0037], ["Zr", 0.6179, 0.7016, 0.8159], ["Al", 0.2416, 0.353, 0.9084], ["O", 0.2706, 0.6654, 0.4814], ["O", 0.8337, 0.565, 0.5817], ["O", 0.0932, 0.4084, 0.7755], ["O", 0.3917, 0.3646, 0.7975], ["O", 0.0423, 0.6355, 0.6173], ["Al", 0.3604, 0.5583, 0.8541], ["O", 0.6075, 0.6572, 0.5757], ["O", 0.3708, 0.8737, 0.4615], ["O", 0.5395, 0.89, 0.5584], ["O", 0.3328, 0.9655, 0.863], ["Zr", 0.0079, 0.5782, 0.5605], ["O", 0.3565, 0.6935, 0.8799], ["O", 0.3416, 0.7315, 0.5704], ["Al", 0.7131, 0.0845, 0.6824], ["Al", 0.8595, 0.7633, 0.7686], ["O", 0.6696, 0.9381, 0.6856], ["O", 0.6802, 0.5337, 0.788], ["Zr", 0.4474, 0.6362, 0.6085], ["Zr", 0.3301, 0.1423, 0.5376], ["Al", 0.9774, 0.1044, 0.6737], ["O", 0.6395, 0.1753, 0.7208], ["O", 0.3936, 0.1069, 0.6032], ["O", 0.1293, 0.5604, 0.6973], ["Al", 0.3178, 0.0901, 0.6543], ["Al", 0.1196, 0.9062, 0.5377], ["O", 0.1771, 0.1479, 0.6447], ["O", 0.3198, 0.9362, 0.6529], ["O", 0.5684, 0.8186, 0.8632], ["O", 0.4857, 0.7883, 0.6386], ["Al", 0.3984, 0.0761, 0.8968], ["Al", 0.9074, 0.8376, 0.6765], ["Al", 0.5927, 0.3244, 0.5189], ["O", 0.6871, 0.7603, 0.7557], ["O", 0.8787, 0.8726, 0.4695], ["O", 0.9921, 0.5376, 0.499], ["O", 0.5368, 0.3932, 0.7311], ["Zr", 0.0289, 0.331, 0.8319], ["O", 0.7201, 0.1874, 0.8883], ["Al", 0.657, 0.7896, 0.5489], ["O", 0.0256, 0.9614, 0.5745], ["O", 0.4691, 0.2616, 0.5469], ["O", 0.4619, 0.7691, 0.7175], ["O", 0.2092, 0.4608, 0.9489], ["Al", 0.7326, 0.4578, 0.8339], ["Zr", 0.1634, 0.0582, 0.8469], ["O", 0.9549, 0.2095, 0.6317], ["O", 0.2049, 0.2366, 0.8142], ["O", 0.7792, 0.8546, 0.5718], ["O", 0.5315, 0.3206, 0.6567], ["O", 0.8689, 0.3919, 0.8321], ["O", 0.9016, 0.5214, 0.9218], ["Zr", 0.9933, 0.4632, 0.7201], ["Al", 0.2402, 0.6693, 0.5332], ["O", 0.5792, 0.2279, 0.9642], ["O", 0.266, 0.3641, 0.7316], ["Zr", 0.4006, 0.9082, 0.5901], ["Zr", 0.0868, 0.8975, 0.7447], ["O", 0.1556, 0.0258, 0.786], ["O", 0.0633, 0.3049, 0.6968], ["O", 0.6629, 0.2248, 0.4856], ["Al", 0.3497, 0.8082, 0.6808], ["O", 0.6863, 0.7432, 0.4978], ["O", 0.1086, 0.748, 0.5411], ["O", 0.4915, 0.5626, 0.8208], ["O", 0.2792, 0.6824, 0.6569], ["O", 0.0648, 0.9389, 0.8689], ["O", 0.9096, 0.9752, 0.6505], ["O", 0.0018, 0.8169, 0.7938], ["O", 0.8934, 0.6152, 0.7479], ["O", 0.0675, 0.6719, 0.9676], ["O", 0.4739, 0.1785, 0.8533], ["O", 0.2775, 0.3937, 0.6425], ["Zr", 0.937, 0.817, 0.8578], ["Al", 0.5281, 0.437, 0.7873], ["Al", 0.3542, 0.2812, 0.8422], ["O", 0.4292, 0.0811, 0.4933], ["Zr", 0.8025, 0.2235, 0.7568], ["O", 0.6987, 0.5624, 0.9626], ["O", 0.6925, 0.367, 0.5601], ["O", 0.9867, 0.1642, 0.8561], ["O", 0.7336, 0.018, 0.9562], ["Al", 0.5873, 0.4645, 0.6776], ["O", 0.3595, 0.409, 0.879], ["O", 0.4592, 0.5476, 0.6654], ["O", 0.0397, 0.386, 0.5746], ["O", 0.7981, 0.7508, 0.8206], ["O", 0.9754, 0.2175, 0.7739], ["O", 0.1023, 0.3905, 0.8859], ["O", 0.3785, 0.3522, 0.9848], ["Al", 0.6248, 0.206, 0.8433], ["Zr", 0.8055, 0.2601, 0.5971], ["O", 0.6964, 0.5679, 0.8689], ["O", 0.8173, 0.3925, 0.7393], ["O", 0.6261, 0.3465, 0.8209], ["O", 0.0586, 0.8017, 0.6833], ["O", 0.6919, 0.4891, 0.6345], ["O", 0.489, 0.4702, 0.5864], ["O", 0.3747, 0.3747, 0.4597], ["Al", 0.259, 0.4543, 0.7807], ["O", 0.233, 0.5343, 0.8256], ["Al", 0.3619, 0.7328, 0.7588], ["O", 0.7466, 0.1435, 0.8124], ["O", 0.3227, 0.048, 0.9463], ["O", 0.2656, 0.9697, 0.5514], ["Al", 0.4039, 0.8213, 0.8558], ["O", 0.2482, 0.2805, 0.5771], ["O", 0.0357, 0.6849, 0.8752], ["O", 0.8156, 0.9638, 0.8729], ["O", 0.2765, 0.2004, 0.8888], ["O", 0.5658, 0.4625, 0.4948], ["O", 0.387, 0.1586, 0.6963], ["O", 0.8503, 0.1298, 0.7065], ["O", 0.5465, 0.0283, 0.9101], ["O", 0.8611, 0.3654, 0.4662], ["O", 0.722, 0.1448, 0.6315], ["Al", 0.8251, 0.5831, 0.6385], ["Zr", 0.6762, 0.878, 0.9091], ["Zr", 0.1164, 0.3014, 0.6307], ["Al", 0.6726, 0.5132, 0.5793], ["O", 0.896, 0.8713, 0.7299], ["Zr", 0.1404, 0.2155, 0.7488], ["Zr", 0.4197, 0.3224, 0.6062], ["O", 0.4353, 0.7836, 0.8025], ["O", 0.8037, 0.7536, 0.9072], ["O", 0.8043, 0.7283, 0.6605], ["O", 0.0904, 0.9812, 0.4907], ["Zr", 0.8668, 0.9912, 0.5871], ["Al", 0.6456, 0.1287, 0.9327], ["O", 0.8554, 0.3657, 0.9927], ["Al", 0.7711, 0.6014, 0.9155], ["Zr", 0.6322, 0.7737, 0.6956], ["O", 0.2508, 0.8182, 0.7328], ["O", 0.0797, 0.0633, 0.7136], ["Zr", 0.3023, 0.5022, 0.6937], ["O", 0.8922, 0.8644, 0.9865], ["O", 0.2006, 0.5243, 0.5473], ["O", 0.5849, 0.7925, 0.9531], ["Zr", 0.0614, 0.5645, 0.9161], ["O", 0.913, 0.4875, 0.667], ["O", 0.3315, 0.5804, 0.7514], ["O", 0.3778, 0.8537, 0.9994], ["Al", 0.8387, 0.1105, 0.8587], ["Al", 0.1223, 0.6792, 0.6601], ["O", 0.6621, 0.5816, 0.7039], ["Al", 0.7598, 0.5395, 0.742], ["O", 0.836, 0.1463, 0.5565], ["Al", 0.5076, 0.2492, 0.7064], ["Al", 0.1699, 0.3733, 0.5417], ["O", 0.2099, 0.2636, 0.5011]]}, "structure_after_r2scan": {"lattice_angstrom": [[11.361, 0.0, 0.0], [0.0, 11.361, 0.0], [0.0, 0.0, 32.033]], "sites_fractional": [["Ge", 0.9901, 0.9628, 0.4463], ["Ge", 0.2477, 0.2847, 0.4438], ["Ge", 0.9486, 0.4874, 0.4477], ["Ge", 0.2791, 0.7618, 0.4357], ["Ge", 0.4507, 0.0006, 0.4455], ["Ge", 0.7487, 0.267, 0.445], ["Ge", 0.4898, 0.471, 0.4445], ["Ge", 0.7516, 0.7852, 0.4511], ["Ge", 0.1056, 0.3923, 0.402], ["Ge", 0.3517, 0.1332, 0.3981], ["Ge", 0.1203, 0.8634, 0.3964], ["Ge", 0.3922, 0.6208, 0.3967], ["Ge", 0.6223, 0.3707, 0.3951], ["Ge", 0.8766, 0.1226, 0.4058], ["Ge", 0.6179, 0.895, 0.4047], ["Ge", 0.8515, 0.6335, 0.4032], ["Ge", 0.9976, 0.2491, 0.358], ["Ge", 0.2419, 0.9964, 0.3544], ["Ge", 0.9908, 0.7402, 0.3556], ["Ge", 0.2495, 0.5013, 0.3566], ["Ge", 0.4931, 0.2453, 0.3548], ["Ge", 0.7513, 0.0047, 0.3577], ["Ge", 0.5097, 0.7572, 0.3561], ["Ge", 0.7464, 0.5014, 0.3549], ["Ge", 0.125, 0.125, 0.3103], ["Ge", 0.375, 0.375, 0.3103], ["Ge", 0.125, 0.625, 0.3103], ["Ge", 0.375, 0.875, 0.3103], ["Ge", 0.625, 0.125, 0.3103], ["Ge", 0.875, 0.375, 0.3103], ["Ge", 0.625, 0.625, 0.3103], ["Ge", 0.875, 0.875, 0.3103], ["Ge", 0.0, 0.0, 0.266], ["Ge", 0.25, 0.25, 0.266], ["Ge", 0.0, 0.5, 0.266], ["Ge", 0.25, 0.75, 0.266], ["Ge", 0.5, 0.0, 0.266], ["Ge", 0.75, 0.25, 0.266], ["Ge", 0.5, 0.5, 0.266], ["Ge", 0.75, 0.75, 0.266], ["Ge", 0.125, 0.375, 0.2217], ["Ge", 0.375, 0.125, 0.2217], ["Ge", 0.125, 0.875, 0.2217], ["Ge", 0.375, 0.625, 0.2217], ["Ge", 0.625, 0.375, 0.2217], ["Ge", 0.875, 0.125, 0.2217], ["Ge", 0.625, 0.875, 0.2217], ["Ge", 0.875, 0.625, 0.2217], ["Ge", 0.0, 0.25, 0.1773], ["Ge", 0.25, 0.0, 0.1773], ["Ge", 0.0, 0.75, 0.1773], ["Ge", 0.25, 0.5, 0.1773], ["Ge", 0.5, 0.25, 0.1773], ["Ge", 0.75, 0.0, 0.1773], ["Ge", 0.5, 0.75, 0.1773], ["Ge", 0.75, 0.5, 0.1773], ["Ge", 0.125, 0.125, 0.133], ["Ge", 0.375, 0.375, 0.133], ["Ge", 0.125, 0.625, 0.133], ["Ge", 0.375, 0.875, 0.133], ["Ge", 0.625, 0.125, 0.133], ["Ge", 0.875, 0.375, 0.133], ["Ge", 0.625, 0.625, 0.133], ["Ge", 0.875, 0.875, 0.133], ["Ge", 0.006, 0.9989, 0.087], ["Ge", 0.2511, 0.2461, 0.0882], ["Ge", 0.0051, 0.4968, 0.0889], ["Ge", 0.2544, 0.7479, 0.0842], ["Ge", 0.5051, 0.998, 0.0897], ["Ge", 0.7519, 0.2457, 0.0882], ["Ge", 0.4993, 0.5021, 0.0882], ["Ge", 0.7516, 0.7462, 0.0903], ["Ge", 0.1154, 0.3592, 0.0437], ["Ge", 0.3839, 0.1228, 0.0452], ["Ge", 0.1361, 0.8833, 0.0387], ["Ge", 0.3818, 0.6182, 0.0368], ["Ge", 0.6304, 0.3799, 0.0467], ["Ge", 0.8895, 0.1327, 0.0428], ["Ge", 0.6342, 0.875, 0.0466], ["Ge", 0.8768, 0.6221, 0.0471], ["Ge", 0.9845, 0.2637, 0.9884], ["Ge", 0.2972, 0.9865, 0.9941], ["Ge", 0.9887, 0.7589, 0.0045], ["Ge", 0.2657, 0.457, 0.9994], ["Ge", 0.4915, 0.2698, 0.0047], ["Ge", 0.7874, 0.9738, 0.0042], ["Ge", 0.504, 0.7697, 0.9992], ["Ge", 0.7699, 0.4843, 0.0019], ["Zr", 0.6089, 0.6903, 0.8161], ["Al", 0.232, 0.3488, 0.9078], ["O", 0.2541, 0.6719, 0.4779], ["O", 0.8361, 0.5736, 0.5766], ["O", 0.0761, 0.4013, 0.7742], ["O", 0.3776, 0.3548, 0.7951], ["O", 0.0152, 0.6363, 0.6192], ["Al", 0.3489, 0.5519, 0.8516], ["O", 0.5949, 0.6497, 0.572], ["O", 0.3692, 0.8727, 0.4569], ["O", 0.5237, 0.8869, 0.555], ["O", 0.3235, 0.9592, 0.8618], ["Zr", 0.0089, 0.5829, 0.5569], ["O", 0.3503, 0.6869, 0.8769], ["O", 0.334, 0.7288, 0.5677], ["Al", 0.7109, 0.0681, 0.6841], ["Al", 0.8543, 0.7527, 0.768], ["O", 0.6731, 0.9214, 0.6863], ["O", 0.6686, 0.5223, 0.7862], ["Zr", 0.4358, 0.6271, 0.6052], ["Zr", 0.3183, 0.138, 0.5364], ["Al", 0.9804, 0.1087, 0.672], ["O", 0.6278, 0.1626, 0.7184], ["O", 0.3716, 0.097, 0.5991], ["O", 0.1171, 0.5522, 0.6955], ["Al", 0.2884, 0.0883, 0.6487], ["Al", 0.1045, 0.9097, 0.5366], ["O", 0.1422, 0.1421, 0.6419], ["O", 0.3059, 0.9356, 0.6529], ["O", 0.5619, 0.8123, 0.8616], ["O", 0.4684, 0.7855, 0.6358], ["Al", 0.3879, 0.0701, 0.8962], ["Al", 0.9002, 0.8386, 0.6763], ["Al", 0.5769, 0.3278, 0.5203], ["O", 0.6799, 0.7485, 0.7553], ["O", 0.8765, 0.8706, 0.4662], ["O", 0.9839, 0.5449, 0.4965], ["O", 0.5238, 0.3856, 0.7266], ["Zr", 0.0143, 0.3249, 0.832], ["O", 0.7076, 0.1793, 0.8858], ["Al", 0.6436, 0.7895, 0.5479], ["O", 0.9986, 0.9713, 0.5674], ["O", 0.46, 0.2542, 0.5485], ["O", 0.4537, 0.7593, 0.7148], ["O", 0.1989, 0.4562, 0.948], ["Al", 0.7166, 0.4465, 0.8324], ["Zr", 0.1533, 0.0526, 0.8476], ["O", 0.9286, 0.2129, 0.6294], ["O", 0.1895, 0.2325, 0.8137], ["O", 0.7594, 0.8587, 0.573], ["O", 0.5552, 0.3191, 0.6497], ["O", 0.8514, 0.3792, 0.8271], ["O", 0.888, 0.5093, 0.9104], ["Zr", 0.9831, 0.4509, 0.7188], ["Al", 0.2344, 0.6741, 0.5303], ["O", 0.5688, 0.2266, 0.9606], ["O", 0.2474, 0.3568, 0.7301], ["Zr", 0.3889, 0.9026, 0.5891], ["Zr", 0.08, 0.8897, 0.745], ["O", 0.1465, 0.0209, 0.7863], ["O", 0.0434, 0.2864, 0.6964], ["O", 0.6498, 0.2344, 0.4847], ["Al", 0.3407, 0.8027, 0.6786], ["O", 0.6808, 0.7457, 0.4967], ["O", 0.1005, 0.7493, 0.5413], ["O", 0.4786, 0.5535, 0.817], ["O", 0.2667, 0.676, 0.6548], ["O", 0.0536, 0.9329, 0.8673], ["O", 0.9083, 0.9755, 0.6497], ["O", 0.9955, 0.8055, 0.7933], ["O", 0.8851, 0.6049, 0.7446], ["O", 0.0434, 0.6636, 0.9662], ["O", 0.4606, 0.171, 0.8514], ["O", 0.2532, 0.3854, 0.6427], ["Zr", 0.9286, 0.806, 0.8575], ["Al", 0.5137, 0.4265, 0.784], ["Al", 0.3415, 0.2753, 0.8411], ["O", 0.4203, 0.0804, 0.4916], ["Zr", 0.7928, 0.2172, 0.7562], ["O", 0.6981, 0.5526, 0.9606], ["O", 0.675, 0.376, 0.5606], ["O", 0.9729, 0.1585, 0.8551], ["O", 0.7243, 0.0134, 0.9544], ["Al", 0.5874, 0.4643, 0.6725], ["O", 0.3479, 0.404, 0.8769], ["O", 0.4507, 0.5362, 0.6621], ["O", 0.04, 0.3968, 0.573], ["O", 0.7932, 0.7344, 0.8193], ["O", 0.9617, 0.2085, 0.7742], ["O", 0.0936, 0.3842, 0.8843], ["O", 0.3721, 0.3508, 0.9822], ["Al", 0.6114, 0.1953, 0.8411], ["Zr", 0.7647, 0.2568, 0.6037], ["O", 0.6783, 0.5596, 0.8663], ["O", 0.8063, 0.3845, 0.7345], ["O", 0.6113, 0.3351, 0.8177], ["O", 0.0519, 0.8, 0.6829], ["O", 0.6981, 0.4994, 0.6316], ["O", 0.4343, 0.4612, 0.5842], ["O", 0.3685, 0.3763, 0.4527], ["Al", 0.245, 0.4453, 0.7791], ["O", 0.2216, 0.5277, 0.8232], ["Al", 0.3553, 0.7249, 0.7572], ["O", 0.7335, 0.1326, 0.8103], ["O", 0.3098, 0.0485, 0.9452], ["O", 0.2506, 0.9645, 0.5496], ["Al", 0.3975, 0.8162, 0.8543], ["O", 0.2357, 0.2731, 0.5763], ["O", 0.0344, 0.6807, 0.8751], ["O", 0.8053, 0.9544, 0.8707], ["O", 0.2649, 0.1961, 0.8873], ["O", 0.5494, 0.4645, 0.4945], ["O", 0.382, 0.1848, 0.6766], ["O", 0.8449, 0.1257, 0.706], ["O", 0.5357, 0.0209, 0.9087], ["O", 0.8543, 0.3709, 0.4633], ["O", 0.7055, 0.1151, 0.6319], ["Al", 0.8527, 0.5851, 0.6347], ["Zr", 0.6685, 0.8708, 0.9089], ["Zr", 0.0862, 0.3092, 0.6298], ["Al", 0.6875, 0.5237, 0.5771], ["O", 0.8897, 0.8646, 0.7303], ["Zr", 0.1254, 0.2045, 0.7502], ["Zr", 0.4015, 0.3097, 0.6092], ["O", 0.4289, 0.7778, 0.8007], ["O", 0.7941, 0.744, 0.9044], ["O", 0.8074, 0.7201, 0.6605], ["O", 0.0891, 0.9781, 0.4872], ["Zr", 0.844, 0.9984, 0.5884], ["Al", 0.6346, 0.1225, 0.931], ["O", 0.8752, 0.3788, 0.9854], ["Al", 0.7596, 0.5922, 0.9123], ["Zr", 0.6273, 0.7599, 0.6959], ["O", 0.2443, 0.8115, 0.7314], ["O", 0.0748, 0.0556, 0.7137], ["Zr", 0.2923, 0.494, 0.6925], ["O", 0.8839, 0.8636, 0.9839], ["O", 0.1952, 0.5287, 0.5434], ["O", 0.5819, 0.7813, 0.9523], ["Zr", 0.0469, 0.5563, 0.9159], ["O", 0.9197, 0.4613, 0.6599], ["O", 0.3206, 0.5726, 0.7491], ["O", 0.3727, 0.8508, 0.9916], ["Al", 0.8262, 0.1016, 0.8571], ["Al", 0.11, 0.6744, 0.6604], ["O", 0.6535, 0.5738, 0.7031], ["Al", 0.7502, 0.5307, 0.7413], ["O", 0.7992, 0.1548, 0.5594], ["Al", 0.5105, 0.2474, 0.6986], ["Al", 0.1714, 0.3755, 0.5418], ["O", 0.208, 0.2686, 0.4995]]}, "definitions": "The barrier for holes is the channel's valence edge less the insulator's, and that for electrons is the insulator's conduction edge less the channel's. By our own rule, the glass's valence edge passes over one filled level for every 20 anions, which in oxides usually puts it 0.2 to 0.7 eV under the highest, and with nitrogen can put it further. Its conduction edge passes over up to as many empty levels that are spread over fewer than ten atoms.", "run_times": ["r²SCAN and HSE06 on the channel's crystal in our DFT code (8 atoms): 44 s on 16 vCPUs (Intel Xeon).", "melt, quench and vibrations of the glass with PET-MAD, 6 runs (108 atoms): 985 to 3,198 s each on 4 vCPUs (AMD EPYC, Intel Xeon).", "r²SCAN relaxation of the glass in our DFT code, 6 runs (108 atoms): 69 to 282 s each on 16 vCPUs (AMD EPYC, Intel Xeon).", "levels of the glass in our DFT code, once with HSE06 and twice with dielectric-dependent PBE0, 6 runs (108 atoms): 236 to 320 s each on 16 vCPUs (AMD EPYC).", "melt and quench of the insulator on the channel with PET-MAD, 10 runs (239 atoms): 678 to 1,174 s each on 16 vCPUs (AMD EPYC, Intel Xeon).", "r²SCAN relaxation of the stack in our DFT code, 10 runs (239 atoms): 164 to 613 s each on 16 vCPUs (AMD EPYC, Intel Xeon)."]}